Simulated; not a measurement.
{"formula": "SbBO3", "space_group": "P-1", "property": "Bader charges", "method": {"name": "r²SCAN+rVV10, with Bader's analysis of the density", "program": "our DFT code", "known_error": "In our tests on over 100 crystals, our DFT code's and VASP's mean charges of an element differed by 0.01 e in the median, and by about 0.3 e at most, in perchlorates, where our DFT code's match a calculation with all the electrons."}, "notes": ["A Bader charge is not an oxidation state: in a salt it's usually smaller, and in an alloy it also counts how the atoms share the space.", "Our own script averages the atoms' charges, and gives any maximum of the density on a bond between two like atoms of a non-metal or metalloid to those atoms.", "The values leave out spin–orbit coupling.", "The remaining notes are on the crystal's structure and ground state.", "The gap in r²SCAN+rVV10 is typically 20 to 30% too narrow, by our tests."], "caution": "The crystal's structure or ground state is in some doubt; see the notes after the results.", "structure": {"cell": {"a": 4.61, "b": 4.759, "c": 6.175, "alpha": 78.75, "beta": 77.83, "gamma": 85.78}, "sites": [["Sb", "2i", 0.1022, 0.2489, 0.2445], ["B", "2i", 0.4905, 0.2547, 0.788], ["O", "2i", 0.2353, 0.3738, 0.9069], ["O", "2i", 0.2718, 0.5789, 0.3206], ["O", "2i", 0.4984, 0.9716, 0.7763]], "relaxed_in": "r²SCAN+rVV10", "starting_structure": "a calculated one from the Alexandria database"}, "values": {"mean_charges_e": {"Sb": 2.04, "B": 2.42, "O": -1.49}, "mean_basin_volumes_Å3": {"Sb": 18.8, "B": 1.5, "O": 14.9}}, "ground_state": {"method": "r²SCAN+rVV10", "program": "our DFT code", "energy_above_hull_meV_per_atom": 54, "magnetic_order": "none"}, "notes_on_the_results": {"notes": ["The remaining notes are on the crystal's structure and ground state.", "Started from a learned potential's guess instead, DFT relaxes the crystal into another form, with space group P-1 and 13.53 Å³ per atom, which is 4 meV per atom lower.", "Another structure of this formula, one built by analogy with a form of BiBO₃, in space group P2_1/c, lies 20 meV per atom below the crystal."]}, "run_times": {"this_property": ["Our DFT code, r²SCAN+rVV10 single point with Bader charges (10 atoms, 320 k-points): 11 s on 16 vCPUs (AMD EPYC)."]}}